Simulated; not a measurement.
{"formula": "Ga4SnO8", "space_group": "C2/m", "property": "dielectric response", "method": {"name": "r²SCAN perturbation theory, at 0 K", "program": "dft", "known_error": "In our tests against measurements, in r²SCAN, electronic permittivities of main-group and closed-shell compounds were typically 4% too high (65 crystals), and static ones under 20 were 4% off (85, mostly measured at room temperature)."}, "notes": ["The indices and the reflectance, at normal incidence, hold well below the gap and above the vibrations, and the polarisability is by Clausius and Mossotti's relation. A single permittivity is a mean over directions, and the single index and the reflectance follow from the mean electronic permittivity. The principal indices are listed lowest first, and the birefringence is their spread.", "Tensors have x along a and y in the plane of a and b, and a Born tensor is that of the atom at its site's listed position, with a row for each direction of the field. An element's sites are numbered in the structure's order.", "The listed frequencies are harmonic, at Γ and transverse, with each degenerate set given once. Stability away from Γ wasn't calculated.", "The values leave out spin–orbit coupling.", "The remaining notes are on the crystal's structure and ground state.", "The gap in r²SCAN is typically 20 to 30% too narrow, by our tests."], "values": {"static_permittivity": 9.68, "electronic_permittivity": 3.64, "ionic_permittivity": 6.04, "refractive_index": 1.91, "principal_refractive_indices": [1.865, 1.914, 1.944], "birefringence": 0.079, "reflectance_below_the_gap": 0.097, "electronic_polarisability_Å3_per_formula_unit": 16.8, "static_permittivity_tensor": [[9.33, 0, -0.15], [0, 9.84, 0], [-0.15, 0, 9.86]], "electronic_permittivity_tensor": [[3.49, 0, -0.05], [0, 3.78, 0], [-0.05, 0, 3.65]], "born_charges_e": [{"site": "Ga1", "mean": 3.29, "tensor": [[3.34, 0, -0.1], [0, 3.49, 0], [-0.09, 0, 3.02]]}, {"site": "Ga2", "mean": 2.89, "tensor": [[2.93, 0, -0.29], [0, 2.91, 0], [-0.04, 0, 2.82]]}, {"site": "Sn", "mean": 3.99, "tensor": [[2.98, 0, 0.4], [0, 4.42, 0], [-0.18, 0, 4.56]]}, {"site": "O1", "mean": -2.0, "tensor": [[-2.47, 0, 0.33], [0, -2.3, 0], [0.19, 0, -1.22]]}, {"site": "O2", "mean": -2.03, "tensor": [[-1.5, 0, -0.5], [0, -2.2, 0], [-0.44, 0, -2.39]]}, {"site": "O3", "mean": -2.13, "tensor": [[-2.14, 0, -0.17], [0, -1.99, 0], [-0.21, 0, -2.25]]}, {"site": "O4", "mean": -2.01, "tensor": [[-1.65, 0, 0.53], [0, -2.13, 0], [0.67, 0, -2.25]]}], "infrared_active_frequencies_cm-1": [122, 130, 147, 199, 219, 243, 288, 320, 341, 390, 440, 454, 518, 563, 628, 685, 709, 722], "permittivity_that_each_adds": [0.04, 0.11, 0.05, 0.57, 0.34, 0.33, 0.84, 0.54, 0.45, 0.34, 0.45, 0.95, 0.0, 0.59, 0.24, 0.15, 0.01, 0.04], "other_optical_frequencies_cm-1": [106, 148, 151, 155, 218, 243, 284, 323, 341, 419, 442, 446, 499, 584, 635, 682, 737, 777], "highest_polar_longitudinal_frequency_cm-1": 772}, "structure": {"cell": {"a": 12.133, "b": 3.093, "c": 9.591, "beta": 123.43}, "sites": [["Ga", "4i", 0.2395, 0, 0.6335], ["Ga", "4i", 0.4649, 0, 0.2932], ["Sn", "2a", 0, 0, 0], ["O", "4i", 0.1037, 0, 0.6827], ["O", "4i", 0.172, 0, 0.2278], ["O", "4i", 0.3543, 0, 0.54], ["O", "4i", 0.4372, 0, 0.0835]], "relaxed_in": "r²SCAN", "starting_structure": "a calculated one from the Open Quantum Materials Database"}, "ground_state": {"method": "r²SCAN", "program": "dft", "energy_above_hull_meV_per_atom": 10, "magnetic_order": "none"}, "notes_on_the_results": {"notes": ["Of the 6.04 that the ions add to the mean permittivity, 0.95 comes from the vibration at 454 cm⁻¹ (kinetic energy 82% O and 10% Sn), 0.84 from that at 288 cm⁻¹ (90% O and 10% Ga) and 0.59 from that at 563 cm⁻¹ (89% O). The lowest vibration that adds 0.1 or more is at 130 cm⁻¹ (45% Sn, 40% Ga and 15% O), and adds 0.11. The polar vibrations' mean frequency, weighted by what each adds and taken over inverse squares, is 299 cm⁻¹.", "The lowest optical vibration's kinetic energy is 84% Ga and 16% O, and the highest one's 93% O.", "The structure's symmetry forbids piezoelectricity."]}, "run_times": {"this_property": ["r²SCAN DFPT Γ-point phonons, permittivity and Born charges with their ground state (13 atoms, 108 k-points, 160-point k-mesh for the field's response in a reduced basis): 13 min on 16 vCPUs (AMD EPYC)."]}}